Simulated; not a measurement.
{"formula": "MgFeCoP2", "space_group": "I-4m2", "property": "orbital make-up of the electronic states", "method": {"name": "r²SCAN, with Löwdin's projections of the states", "program": "our DFT code", "known_error": "In our tests on 61 crystals, our DFT code and VASP agreed within 0.05 eV on a centre and 1 point on a share nine times in ten, but another choice of orbitals often changes a share by 10 to 60% of itself, and typically moves a centre by 0.1 eV, or by 0.3 for an early metal's d and 0.7 for a metal's p."}, "notes": ["Our DFT code projects the states on free atoms' orbitals, made orthogonal by Löwdin's method, and our own script averages over energy, so counts and shares are approximate.", "A shell's centre is the mean energy of the middle 80% of its filled states, over all its element's atoms, and its marks are the means around their 10% and 90% points. Its count includes its share of the bonds, so a formally empty shell has one too.", "Energies are from the Fermi level, and states are counted down to −12 eV, or −17 for P 3p. A shell may have gaps between its marks, so its centre is a mean and needn't be a level. Weight in a distant band can pull a mark far out, and the centre too.", "Densities of states are of both spins, and are converged to about 5%, except beside narrow peaks and in dips. Those at the Fermi level are averaged over about 0.1 eV, so beside a steep edge they take in its tail.", "The rest of the states lies in shells that aren't named, such as most elements' outer s, or in no orbital, as between the atoms. Most metals' empty p shells aren't projected on, so their neighbours' counts and shares take in part of that weight.", "The remaining notes are on the crystal's structure and ground state.", "r²SCAN puts the magnetic metals Cr, Fe and Co too low in energy beside many of their compounds, so one that has been made can seem unstable, most of all where that element is among its competing phases."], "values": {"filled_shells": {"Fe 3d": {"electrons_per_atom": 7.2, "centre_eV": -2.24, "lower_mark_eV": -5.1, "upper_mark_eV": -0.7}, "Co 3d": {"electrons_per_atom": 8.1, "centre_eV": -2.55, "lower_mark_eV": -5.1, "upper_mark_eV": -1.0}, "P 3p": {"electrons_per_atom": 3.8, "centre_eV": -5.63, "lower_mark_eV": -8.5, "upper_mark_eV": -2.9}}, "states_at_the_fermi_level_per_eV_per_atom": 0.3, "mean_states_per_eV_per_atom_in_ranges_from_the_fermi_level": {"−1.5 to 0 eV": 0.7, "−0.3 to 0 eV": 0.33, "0 to 0.3 eV": 0.52, "0 to 1.5 eV": 0.49}, "shares_at_the_fermi_level_percent": {"Fe 3d": 40, "Co 3d": 24, "P 3p": 19, "the rest": 17}, "states_at_the_fermi_level_per_eV_per_atom_of_its_element": {"Fe 3d": 0.6, "Co 3d": 0.35, "P 3p": 0.14}}, "structure": {"cell": {"a": 3.722, "c": 9.061}, "sites": [["Mg", "2a", 0, 0, 0], ["Fe", "2c", 0, 0.5, 0.25], ["Co", "2d", 0, 0.5, 0.75], ["P", "4e", 0, 0, 0.3763]], "relaxed_in": "r²SCAN", "starting_structure": "a calculated one from the Alexandria database"}, "ground_state": {"method": "r²SCAN", "program": "our DFT code", "energy_above_hull_meV_per_atom": 59, "magnetic_order": "none"}, "notes_on_the_results": {"notes": ["Within 1.5 eV of the Fermi level the density of states, per eV and atom and averaged over about 0.1 eV, is highest (1.20) at −1.40 eV. It stays above half of that from −2.58 to −0.58 eV, which reaches beyond those 1.5 eV. Within 1.5 eV of the Fermi level it is lowest (0.25) at the upper end of that range."]}, "run_times": {"this_property": ["Our DFT code, r²SCAN single point with density of states (5 atoms, 10×10×10 k-mesh, 19×19×19 k-mesh for the density of states): 36 s on 4 vCPUs (AMD EPYC)."]}}